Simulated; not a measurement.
{"formula": "AlTaO4", "space_group": "Cmmm", "property": "relaxed structure and formation energy", "method": {"name": "r²SCAN", "program": "dft", "known_error": "On oxides and halides in our tests, it missed measured formation enthalpies by 0.07 eV per atom and volumes by 1% on average. Its competing phases and elements may have used any of our builds. Put on one zero, their energies agreed within 0.13 meV per atom in nine of ten, but about one magnetic run in fifty ended in another state."}, "notes": ["A learned potential took the relaxation's first steps, and DFT finished it. No distortion of lower symmetry was looked for, except any that an order of spins or orbitals brings, so the crystal may be unstable against one.", "The values with spin–orbit coupling rest on a further run, with no atom moved. All the others leave it out.", "The hull is built from a list of measured and predicted phases of these elements, in the same method. Most of those were relaxed by a learned potential and then loosely by DFT, which in a few left the potential's cell as it was.", "In our tests the cohesive energies of 22 transition metals missed by 0.4 eV per atom on average, and a compound carries its elements' errors in proportion.", "A label such as O1 counts that element's sites, in the structure's order.", "The formation energy is relative to fcc Al, bcc Ta and O₂ molecules.", "The gap in r²SCAN is typically 20 to 30% too narrow, by our tests."], "structure": {"cell": {"a": 6.38, "b": 6.497, "c": 2.987}, "sites": [["Al", "2a", 0, 0, 0], ["Ta", "2c", 0.5, 0, 0.5], ["O", "4h", 0.1917, 0, 0.5], ["O", "4i", 0, 0.2987, 0]], "relaxed_in": "r²SCAN", "before_relaxation": {"source": "a calculated one from the Alexandria database", "space_group": "Cmmm", "cell": {"a": 6.442, "b": 6.588, "c": 3.006}, "sites": [["Al", "2a", 0, 0, 0], ["Ta", "2c", 0.5, 0, 0.5], ["O", "4h", 0.1914, 0, 0.5], ["O", "4i", 0, 0.2993, 0]]}}, "values": {"formation_energy_eV_per_atom": -3.152, "energy_above_hull_meV_per_atom": 57, "cohesive_energy_eV_per_atom": 6.97, "band_gap_eV": 2.41, "gap_is_direct": true, "least_direct_gap_eV": 2.41, "density_g_per_cm3": 7.29, "volume_Å3_per_atom": 10.32, "magnetic_order": "none", "formation_energy_with_spin_orbit_eV_per_atom": -3.15, "band_gap_with_spin_orbit_eV": 2.41, "least_direct_gap_with_spin_orbit_eV": 2.41, "dimensions_of_bonding": 3, "is_polar": false, "nearest_neighbours_Å": {"Al–O": 1.93, "Ta–O": 1.97}, "neighbours": {"Al": "6 O (4 at 1.93 and 2 at 1.94 Å) [AlO₆ octahedron, angles 79 to 101°]", "Ta": "6 O (2 at 1.97 and 4 at 1.99 Å) [TaO₆ octahedron, angles 82 to 98°]", "O1": "2 Al at 1.93 Å and 1 Ta at 1.97 Å", "O2": "1 Al at 1.94 Å and 2 Ta at 1.99 Å"}, "shortest_distances_of_other_pairs_Å": {"Al–Al": 2.99, "Ta–Ta": 2.99, "Al–Ta": 3.52}, "lowest_mixture_of_other_formulas": [{"formula": "Ta2O5", "space_group": "C2/c", "share_of_atoms": 0.583, "formation_energy_eV_per_atom": -3.09, "structure_is_by_analogy": true}, {"formula": "Al2O3", "space_group": "R-3c", "share_of_atoms": 0.417, "formation_energy_eV_per_atom": -3.308, "structure_is_from": "the Materials Project"}], "energy_above_that_mixture_meV_per_atom": 29}, "measured": ["Measured on AlTaO4 (alumotantite, Pbcn): density 7.47 g/cm³.", "Measured on TaAlO4 (C2/m): volume 11.73 Å³/atom (diffraction)."], "notes_on_the_results": {"notes": ["Through its 6 O, Al shares edges with 2 Al, and corners with 8 Ta. Through its 6 O, Ta shares edges with 2 Ta, and corners with 8 Al.", "The crystal lies 57 meV per atom above another structure of this formula, a measured one (COD 9004254) in space group Pbcn. That structure has a formation energy of −3.209 eV per atom and 10.0 Å³ per atom, and is listed with 24 atoms in its primitive cell. On its own mesh of k-points, that structure's gap is 3.9 eV in r²SCAN.", "No moments survive from a start with parallel spins.", "The band gap is direct, at Γ."]}, "run_times": {"relaxation_and_ground_state": ["The learned potential PET-MAD, first guess at the structure, which DFT may not use (6 atoms): 15 s on 4 vCPUs (AMD EPYC).", "r²SCAN single point, 3 runs (6 atoms): from 4 s (90 k-points) to 8 s (576 k-points) on 4 vCPUs (AMD EPYC), summing to 18 s.", "r²SCAN relaxation (6 atoms, 144 k-points, 6 steps): 8 s on 4 vCPUs (AMD EPYC).", "r²SCAN single point with band energies, 2 runs (6 atoms, 144 k-points): 5 s (bands at 4 k-points) and 7 s (bands at 171 k-points) on 4 vCPUs (AMD EPYC).", "r²SCAN+SOC single point with band energies (6 atoms, 90 k-points, bands at 11 k-points): 8 s on 4 vCPUs (AMD EPYC).", "Together these used 4.1 vCPU-minutes."]}}